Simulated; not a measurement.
{"formula": "ZrF4·3H2O", "space_group": "P-1", "property": "band gap", "method": {"name": "HSE06, without phonons or spin–orbit coupling, but for the values that name the coupling", "program": "dft", "known_error": "In our tests on crystals of molecules or rare-gas atoms, HSE06's gap was 2 to 4.6 eV narrower than our G₀W₀'s and 3.8 narrower than one measured band gap, though 0.3 above one edge of absorption."}, "notes": ["HSE06's band edges were sought on its k-mesh, at points where the ground state's bands lie at or near their edges, and where its own levels pointed to a narrower gap. So a place that symmetry doesn't fix is usually taken from those bands, and is only rough.", "Coordinates of k are in the reciprocal axes of the conventional cell."], "values": {"band_gap_eV": 7.65, "gap_type": "indirect", "valence_top_at": "zone-boundary point k = (0.5, 0.5, 0.5)", "conduction_bottom_at": "zone-boundary point k = (0, 0.5, 0)", "least_direct_gap_eV": 7.73, "least_direct_gap_at": "near k = (0.27, 0.38, 0.17)", "band_gap_with_spin_orbit_eV": 7.65}, "structure": {"cell": {"a": 5.794, "b": 6.538, "c": 7.552, "alpha": 75.69, "beta": 75.8, "gamma": 65.88}, "sites": [["Zr", "2i", 0.1127, 0.1511, 0.2817], ["O", "2i", 0.2247, 0.7008, 0.8815], ["O", "2i", 0.316, 0.3475, 0.3372], ["O", "2i", 0.4735, 0.076, 0.7368], ["H", "2i", 0.2003, 0.7836, 0.9827], ["H", "2i", 0.2414, 0.5442, 0.9416], ["H", "2i", 0.2593, 0.4425, 0.4338], ["H", "2i", 0.3491, 0.0674, 0.6752], ["H", "2i", 0.3848, 0.1631, 0.8382], ["H", "2i", 0.4889, 0.3351, 0.2725], ["F", "2i", 0.16, 0.5863, 0.605], ["F", "2i", 0.1618, 0.8996, 0.1504], ["F", "2i", 0.1695, 1.0039, 0.5607], ["F", "2i", 0.2488, 0.2922, 0.0234]], "relaxed_in": "r²SCAN+rVV10", "starting_structure": "a measured one from the Crystallography Open Database"}, "ground_state": {"method": "r²SCAN+rVV10", "program": "dft", "energy_above_hull_meV_per_atom": 0, "band_gap_eV": 6.18, "magnetic_order": "none"}, "notes_on_the_results": {"notes": ["Spin–orbit coupling doesn't change the gap in r²SCAN on this structure, and so is taken not to change HSE06's."]}, "run_times": {"this_property": ["HSE06 single point with band energies (28 atoms, 24 k-points, bands at 5 k-points): 16 s on 16 vCPUs (AMD EPYC).", "r²SCAN single point, 2 runs (28 atoms): 6 s (48 k-points) and 13 s (168 k-points) on 16 vCPUs (AMD EPYC).", "r²SCAN single point with band energies, 2 runs (28 atoms, 48 k-points): 9 s (bands at 44 k-points) and 12 s (bands at 156 k-points) on 16 vCPUs (AMD EPYC).", "r²SCAN+SOC single point with band energies (28 atoms, 48 k-points, with a search for the band edges over many further k-points): 15 s on 16 vCPUs (AMD EPYC).", "Together these used 19 vCPU-minutes.", "Of these, the runs added for a study of the band edges with spin–orbit coupling (methods run: r²SCAN, r²SCAN+SOC) used 15 vCPU-minutes.", "A calculation may also rest on runs that weren't added for it."]}}